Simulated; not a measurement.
{"formula": "C12H14Cl2N2O2", "space_group": "C2/c", "property": "band gap", "method": {"name": "HSE06, without phonons or spin–orbit coupling, but for the values that name the coupling", "program": "dft", "known_error": "In our tests on crystals of molecules or rare-gas atoms, HSE06's gap was 2 to 4.6 eV narrower than our G₀W₀'s and 3.8 narrower than one measured band gap, though 0.3 above one edge of absorption."}, "notes": ["HSE06's band edges were sought on its k-mesh, at points where the ground state's bands lie at or near their edges, and where its own levels pointed to a narrower gap. So a place that symmetry doesn't fix is usually taken from those bands, and is only rough.", "Coordinates of k are in the reciprocal axes of the conventional cell."], "values": {"band_gap_eV": 5.05, "gap_type": "indirect", "valence_top_at": "Γ", "conduction_bottom_at": "near k = (0.64, 0.03, −0.52)", "least_direct_gap_eV": 5.19, "least_direct_gap_at": "near k = (0.43, 0.03, −0.33)", "band_gap_with_spin_orbit_eV": 5.05}, "structure": {"cell": {"a": 20.245, "b": 7.052, "c": 9.313, "beta": 108.7}, "sites": [["C", "4e", 0, 0.11, 0.25], ["C", "4e", 0, 0.7179, 0.25], ["C", "8f", 0.0484, 0.1844, 0.8662], ["C", "8f", 0.0483, 0.0132, 0.3682], ["C", "8f", 0.0992, 0.1193, 0.4968], ["C", "8f", 0.2103, 0.4765, 0.8774], ["C", "8f", 0.2207, 0.0391, 0.6382], ["H", "4e", 0, 0.2638, 0.25], ["H", "4e", 0, 0.5645, 0.25], ["H", "8f", 0.0866, 0.2614, 0.956], ["H", "8f", 0.0927, 0.0812, 0.6052], ["H", "8f", 0.0904, 0.2721, 0.4817], ["H", "8f", 0.1819, 0.0563, 0.4086], ["H", "8f", 0.2053, 0.3233, 0.8604], ["H", "8f", 0.2048, 0.4849, 0.4861], ["O", "8f", 0.2123, 0.0506, 0.7635], ["N", "8f", 0.1708, 0.0746, 0.5071], ["Cl", "8f", 0.1397, 0.4192, 0.2303]], "relaxed_in": "r²SCAN+rVV10", "starting_structure": "a measured one from the Crystallography Open Database"}, "ground_state": {"method": "r²SCAN+rVV10", "program": "dft", "energy_above_hull_meV_per_atom": 236, "band_gap_eV": 4.2, "magnetic_order": "none"}, "notes_on_the_results": {"notes": ["Spin–orbit coupling doesn't change the gap in r²SCAN on this structure, and so is taken not to change HSE06's.", "The remaining notes are on the crystal's structure and ground state.", "Its volume ends 8% smaller than in the measured structure from which it began. The calculation leaves out thermal and zero-point expansion."]}, "run_times": {"this_property": ["HSE06 single point with band energies (64 atoms, 9 k-points, bands at 8 k-points): 23 s on 16 vCPUs (AMD EPYC).", "r²SCAN single point, 2 runs (64 atoms): 7 s (16 k-points) and 13 s (64 k-points) on 16 vCPUs (AMD EPYC).", "r²SCAN single point with band energies, 3 runs (64 atoms, 16 k-points): from 10 s (bands at 34 k-points) to 14 s (bands at 58 k-points) on 16 vCPUs (AMD EPYC), summing to 38 s.", "r²SCAN+SOC single point with band energies (64 atoms, 16 k-points, with a search for the band edges over many further k-points): 15 s on 16 vCPUs (AMD EPYC).", "Together these used 26 vCPU-minutes.", "Of these, the runs added for a study of the band edges with spin–orbit coupling (methods run: r²SCAN, r²SCAN+SOC) used 19 vCPU-minutes.", "A calculation may also rest on runs that weren't added for it."]}}